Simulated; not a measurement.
{"series": "Ru(acac)3* → Ru(CH3C(O)CHC(CH2)O)(acac)2* + H* (acac is acetylacetonate, C5H7O2) on Ru(10-15)", "what_changes": "the layer that covers the face", "about": "These values are gathered from the members' own records, and the series may have further members that aren't given here. A pair of members is compared in the methods that have both. The methods disagree on it if two put it in opposite orders, each by more than any stated margin, and it's otherwise too close to tell if one is within that margin. Signs are counted likewise. A percentage is null where the mean size is within the margin. Agreement between methods doesn't show that they're right.", "quantities": [{"quantity": "the top above the free molecule, in eV", "methods_and_checks": ["Plane-wave PAW DFT. rev-vdW-DF2 made the structures and vibrations, from starts that learned potentials proposed, and r²SCAN+rVV10, optB88-vdW and RPBE are single points on those structures. optB88-vdW is close kin to rev-vdW-DF2, so their agreement shows little. RPBE has no dispersion, so it binds large fragments too weakly, to the slab and to each other. A star marks what is adsorbed. Energies are electronic, with no zero-point energy unless they say so. PET-MAD ran with D3 dispersion. A covered cell keeps its whole layer, and no barrier to getting through that is counted. Against 15 barriers of small molecules on Ru, Rh, Ir and NiAl, derived from measurements (three are those of functionals that match molecular beams, one of them RPBE), the mean absolute error was 0.41 eV (46% of the mean size) in rev-vdW-DF2, 0.50 (55%) in r²SCAN+rVV10, 0.35 (39%) in optB88-vdW and 0.16 (18%) in RPBE. On average rev-vdW-DF2 put the 7 from the gas 0.56 eV (77%) too low, the 5 splittings on the surface 0.29 eV (31%) too low and the 3 recombinations 0.28 eV (22%) too high. In rev-vdW-DF2, 29 differences between them of over 0.2 eV (0.87 on average) were 58% off, and 86% had the right sign. So rev-vdW-DF2 missed our pass mark (0.2 eV and 25%, with differences under 50% off and 85% right in sign). RPBE met it. Trends between faces are barely tested. No measured case had a halogen, a precursor or a large ligand, or was on Mo or a silicide. That check is of clean faces. Among spectators only two values were checked, water's binding among O on Ru and CO's barrier to burning among O on Rh (with 0.44 of a layer, against the measured 0.5), and the mean absolute error was 0.18 eV (20% of the mean size) in rev-vdW-DF2, 0.33 (37%) in r²SCAN+rVV10, 0.18 (21%) in optB88-vdW and 0.27 (30%) in RPBE. These are too few for a pass."], "members": [{"member": "none", "rev-vdW-DF2": -5.15, "r²SCAN+rVV10": -5.98, "optB88-vdW": -5.07, "RPBE": -0.71}, {"member": "acac*, 2 in the cell, or 1.2 a nm² (acac is acetylacetonate, C5H7O2)", "rev-vdW-DF2": -4.31, "r²SCAN+rVV10": -5.17, "optB88-vdW": -4.19, "RPBE": 1.61}, {"member": "CH3*, 7 in the cell, or 4.1 a nm²", "note": "Its own record lists doubts.", "rev-vdW-DF2": -2.36, "r²SCAN+rVV10": -3.02, "optB88-vdW": -2.39, "RPBE": 3.08}, {"member": "Al*, 10 in the cell, or 5.9 a nm²", "rev-vdW-DF2": -2.8, "r²SCAN+rVV10": -3.33, "optB88-vdW": -2.71, "RPBE": 0.53}, {"member": "CO*, 10 in the cell, or 5.9 a nm²", "note": "Its own record lists doubts.", "rev-vdW-DF2": -4.14, "r²SCAN+rVV10": -5.19, "optB88-vdW": -4.05, "RPBE": 2.44}, {"member": "NH*, 10 in the cell, or 5.9 a nm²", "note": "Its own record lists doubts. ", "rev-vdW-DF2": -2.04, "r²SCAN+rVV10": -2.69, "optB88-vdW": -1.97, "RPBE": 3.11}, {"member": "O*, 10 in the cell, or 5.9 a nm²", "note": "Its own record lists doubts. ", "rev-vdW-DF2": -2.79, "r²SCAN+rVV10": -3.61, "optB88-vdW": -2.83, "RPBE": 2.26}, {"member": "Si*, 10 in the cell, or 5.9 a nm²", "rev-vdW-DF2": -1.53, "r²SCAN+rVV10": -1.95, "optB88-vdW": -1.62, "RPBE": 1.85}, {"member": "H*, 15 in the cell, or 8.9 a nm²", "rev-vdW-DF2": -3.53, "r²SCAN+rVV10": -4.27, "optB88-vdW": -3.27, "RPBE": 1.18}, {"member": "B*, 18 in the cell, or 10.6 a nm²", "note": "Its own record lists doubts.", "rev-vdW-DF2": -2.72, "r²SCAN+rVV10": -3.2, "optB88-vdW": -2.66, "RPBE": 0.28}], "agreement": {"margin": 0.05, "all methods but RPBE": {"on_each_member's_sign": {"agree": 10, "disagree": 0}, "on_each_pair's_order": {"agree": 42, "disagree": 0, "too_close_to_tell": 3}}, "all methods": {"on_each_member's_sign": {"agree": 1, "disagree": 9}, "on_each_pair's_order": {"agree": 27, "disagree": 16, "too_close_to_tell": 2}}, "r²SCAN+rVV10 against rev-vdW-DF2": {"on_each_member's_sign": {"agree": 10, "disagree": 0}, "on_each_pair's_order": {"agree": 43, "disagree": 0, "too_close_to_tell": 2}, "mean_difference": -0.704, "mean_absolute_difference_as_percent_of_the_mean_size": 22.4, "mean_absolute_difference_in_changes_between_members_as_percent_of_their_mean_size": 17.4}, "optB88-vdW against rev-vdW-DF2": {"on_each_member's_sign": {"agree": 10, "disagree": 0}, "on_each_pair's_order": {"agree": 43, "disagree": 0, "too_close_to_tell": 2}, "mean_difference": 0.061, "mean_absolute_difference_as_percent_of_the_mean_size": 3.0, "mean_absolute_difference_in_changes_between_members_as_percent_of_their_mean_size": 8.3}, "RPBE against rev-vdW-DF2": {"on_each_member's_sign": {"agree": 1, "disagree": 9}, "on_each_pair's_order": {"agree": 28, "disagree": 15, "too_close_to_tell": 2}, "mean_difference": 4.7, "mean_absolute_difference_as_percent_of_the_mean_size": 149.8, "mean_absolute_difference_in_changes_between_members_as_percent_of_their_mean_size": 105.5}}}]}